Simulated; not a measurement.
{"formula": "YSc4Pd5", "space_group": "P4/mmm", "property": "electric field gradients and quadrupole couplings", "method": {"name": "r²SCAN", "program": "our DFT code", "known_error": "In our tests on 74 crystals, 83 quadrupole couplings of various elements lay typically 10% from the measured ones, and within 25% four times in five, though small ones can be far off."}, "notes": ["The gradients are for atoms at rest. Vzz is the tensor's principal value of largest size. A coupling is the size of eQVzz/h, for the isotope's tabulated quadrupole moment Q (Stone, IAEA, INDC(NDS)-0833, 2021). A site's number counts its element's sites in the structure's order."], "caution": "Some of these results are doubtful; see the notes after them.", "structure": {"cell": {"a": 3.339, "c": 16.624}, "sites": [["Y", "1a", 0, 0, 0], ["Sc", "2g", 0, 0, 0.2085], ["Sc", "2g", 0, 0, 0.4031], ["Pd", "1d", 0.5, 0.5, 0.5], ["Pd", "2h", 0.5, 0.5, 0.1177], ["Pd", "2h", 0.5, 0.5, 0.3085]], "relaxed_in": "r²SCAN", "starting_structure": "a calculated one from the Alexandria database"}, "values": {"sites": {"Y": {"Vzz_1e21_V_per_m2": -5.88, "asymmetry": 0.0}, "Sc1": {"Vzz_1e21_V_per_m2": 0.77, "asymmetry": 0.0, "Vzz_axis": "along c", "isotope": "45Sc", "quadrupole_coupling_size_MHz": 4.1, "highest_NQR_line_MHz": 0.879}, "Sc2": {"Vzz_1e21_V_per_m2": 1.0, "asymmetry": 0.0, "Vzz_axis": "along c", "isotope": "45Sc", "quadrupole_coupling_size_MHz": 5.33, "highest_NQR_line_MHz": 1.14}, "Pd1": {"Vzz_1e21_V_per_m2": -1.91, "asymmetry": 0.0, "isotope": "105Pd", "quadrupole_coupling_size_MHz": 30.4, "highest_NQR_line_MHz": 9.13}, "Pd2": {"Vzz_1e21_V_per_m2": -0.98, "asymmetry": 0.0, "isotope": "105Pd", "quadrupole_coupling_size_MHz": 15.7, "highest_NQR_line_MHz": 4.7}, "Pd3": {"Vzz_1e21_V_per_m2": -1.9, "asymmetry": 0.0, "isotope": "105Pd", "quadrupole_coupling_size_MHz": 30.3, "highest_NQR_line_MHz": 9.09}}}, "ground_state": {"method": "r²SCAN", "program": "our DFT code", "energy_above_hull_meV_per_atom": 9, "magnetic_order": "none"}, "notes_on_the_results": {"notes": ["The gradient at Pd1, Pd2 and Pd3 is what is left of large parts that cancel. In our repeats of gradients over 0.3 × 10²¹ V/m² that passed our other checks, our DFT code's and VASP's sizes differed by over a quarter at 3 of 36 sites of Pd and 12 of 55 of Pt.", "At Y, Pd1, Pd2 and Pd3, a coarser mesh of k-points may change the gradient by up to a quarter, or by 0.04 × 10²¹ V/m² where it is small."]}, "run_times": {"this_property": ["Our DFT code, r²SCAN single point with electric field gradients (10 atoms, 2,166 k-points): 17 s on 16 vCPUs (AMD EPYC).", "Our DFT code, r²SCAN single point with electric field gradients (10 atoms, 1,024 k-points): 42 s on 4 vCPUs (AMD EPYC).", "Together these used 7.3 vCPU-minutes."]}}